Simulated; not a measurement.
{"formula": "Mn2FeAs2", "space_group": "Ibam", "property": "plasma frequency and Fermi velocity", "method": {"name": "r²SCAN", "program": "The DFT code and BoltzTraP2 26.3.1", "known_error": "In our tests on 28 metals, its plasma frequencies missed the measured ones by 13% in the median and were mostly too high, most of all in the magnets Fe and FeSn, at 1.7 and 2.6 times the measured."}, "notes": ["BoltzTraP2 interpolated the bands from 1352 irreducible k-points. The sums over the Fermi surface are at 300 K, without spin–orbit coupling. The plasma frequency is Drude's, unscreened. All electrons are taken to have one mean free path λ, which isn't calculated. Correlations that make electrons heavier are left out.", "These are the figures of the magnetic order that is given, and can change much with that order.", "The remaining notes are on the crystal's structure and ground state.", "r²SCAN puts the magnetic metals Cr, Fe and Co too low in energy beside many of their compounds, so one that has been made can seem unstable, most of all where that element is among its competing phases.", "r²SCAN can give a metal moments that are too large, or that the real one lacks, and can choose the wrong order.", "r²SCAN's large moments on Mn made several metals' volumes over 5% too large in our tests."], "caution": "The crystal's structure or ground state is in some doubt; see the notes after the results.", "values": {"plasma_frequency_eV": 1.76, "rms_fermi_velocity_1e5_m_per_s": 3.09, "resistivity_times_mean_free_path_1e-16_ohm_m2": 56.0, "lowest_plasma_frequency_eV": 1.45, "highest_plasma_frequency_eV": 2.18, "resistivity_times_mean_free_path_along_best_axis_1e-16_ohm_m2": 46.6, "resistivity_times_mean_free_path_along_worst_axis_1e-16_ohm_m2": 64.3, "spin_polarisation_of_current_percent": 80}, "structure": {"cell": {"a": 6.159, "b": 10.678, "c": 5.192}, "sites": [["Mn", "8j", 0.1732, 0.375, 0], ["Fe", "4a", 0, 0, 0.25], ["As", "8j", 0.2517, 0.1306, 0]], "relaxed_in": "r²SCAN", "starting_structure": "a calculated one from the Alexandria database"}, "ground_state": {"method": "r²SCAN", "program": "dft", "energy_above_hull_meV_per_atom": 44, "magnetic_order": "ferrimagnetic", "kind_of_order_is_decided_in_this_method": false}, "notes_on_the_results": {"notes": ["The plasma frequency is 2.18 eV along a, 1.54 along b and 1.45 along c, with a root mean square of 1.76.", "The resistivity times λ is 46.6 × 10⁻¹⁶ Ω m² along a, 60.2 along b and 64.3 along c, with a harmonic mean of 56.0.", "The mean plasma frequency is 1.66 eV for the majority spin and 0.56 eV for the minority spin, which add in squares. In these sums the two spins have 0.19 and 0.02 states per eV and atom, with root-mean-square velocities of 3.07 and 3.29 × 10⁵ m/s. With one relaxation time, the current's spin polarisation is 80%, in favour of the majority spin.", "The remaining notes are on the crystal's structure and ground state.", "The magnetic order is undecided, since the lowest states are too close to rank with confidence."]}, "run_times": {"this_property": ["r²SCAN single point with band energies, 9 runs (10 atoms, 576 k-points, spin-polarised): from 14 s (bands at 84 k-points) to 61 s (bands at 320 k-points) on 16 vCPUs, summing to 5.5 min.", "BoltzTraP2, band interpolation and Boltzmann transport, 4 runs (10 atoms): from 4 s (11 bands, 84 irreducible k-points) to 9 s (10 bands, 1,352 irreducible k-points) on 4 vCPUs (AMD EPYC), summing to 23 s.", "Together these used 90 vCPU-minutes."]}}